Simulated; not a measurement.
{"formula": "Sr2Pd4Sn3Ge", "space_group": "P-4m2", "property": "orbital make-up of the electronic states", "method": {"name": "r²SCAN, with Löwdin's projections of the states", "program": "our DFT code", "known_error": "In our tests on 61 crystals, our DFT code and VASP agreed within 0.05 eV on a centre and 1 point on a share nine times in ten, but another choice of orbitals often changes a share by 10 to 60% of itself, and typically moves a centre by 0.1 eV, or by 0.3 for an early metal's d and 0.7 for a metal's p."}, "notes": ["Our DFT code projects the states on free atoms' orbitals, made orthogonal by Löwdin's method, and our own script averages over energy, so counts and shares are approximate.", "A shell's centre is the mean energy of the middle 80% of its filled states, over all its element's atoms, and its marks are the means around their 10% and 90% points. Its count includes its share of the bonds, so a formally empty shell has one too.", "Energies are from the Fermi level, and states are counted down to −12 eV, or −17 for Sn 5s, Sn 5p, Ge 4s and Ge 4p. A shell may have gaps between its marks, so its centre is a mean and needn't be a level. Weight in a distant band can pull a mark far out, and the centre too.", "Densities of states are of both spins, and are converged to about 5%, except beside narrow peaks and in dips. Those at the Fermi level are averaged over about 0.1 eV, so beside a steep edge they take in its tail.", "The rest of the states lies in shells that aren't named, such as most elements' outer s, or in no orbital, as between the atoms. Most metals' empty p shells aren't projected on, so their neighbours' counts and shares take in part of that weight.", "The empty d shell of Sr is projected on for the shares, and not for the counts.", "The d shell of Sr is wide enough to take in part of the neighbours' states, so its weight at the Fermi level can be too high.", "These states are calculated without spin–orbit coupling, which would split Sn 5p."], "values": {"filled_shells": {"Pd 4d": {"electrons_per_atom": 9.4, "centre_eV": -3.3, "lower_mark_eV": -4.5, "upper_mark_eV": -2.0}, "Sn 5s": {"electrons_per_atom": 1.5, "centre_eV": -7.52, "lower_mark_eV": -9.0, "upper_mark_eV": -2.0}, "Sn 5p": {"electrons_per_atom": 2.9, "centre_eV": -2.74, "lower_mark_eV": -4.9, "upper_mark_eV": -0.4}, "Ge 4s": {"electrons_per_atom": 1.6, "centre_eV": -8.35, "lower_mark_eV": -10.1, "upper_mark_eV": -2.4}, "Ge 4p": {"electrons_per_atom": 3.0, "centre_eV": -2.77, "lower_mark_eV": -5.8, "upper_mark_eV": -0.4}}, "states_at_the_fermi_level_per_eV_per_atom": 0.49, "mean_states_per_eV_per_atom_in_ranges_from_the_fermi_level": {"−1.5 to 0 eV": 0.51, "−0.3 to 0 eV": 0.51, "0 to 0.3 eV": 0.44, "0 to 1.5 eV": 0.4}, "shares_at_the_fermi_level_percent": {"Sn 5p": 37, "Pd 4d": 22, "Sr 4d": 19, "Ge 4p": 10, "Sn 5s": 3, "Ge 4s": 1, "the rest": 7}, "states_at_the_fermi_level_per_eV_per_atom_of_its_element": {"Sr 4d": 0.46, "Pd 4d": 0.27, "Sn 5s": 0.055, "Sn 5p": 0.6, "Ge 4s": 0.072, "Ge 4p": 0.51}}, "structure": {"cell": {"a": 4.601, "c": 10.642}, "sites": [["Sr", "2g", 0, 0.5, 0.2532], ["Pd", "1a", 0, 0, 0], ["Pd", "1b", 0.5, 0.5, 0], ["Pd", "2g", 0, 0.5, 0.6225], ["Sn", "1c", 0.5, 0.5, 0.5], ["Sn", "2g", 0, 0.5, 0.8748], ["Ge", "1d", 0, 0, 0.5]], "relaxed_in": "r²SCAN", "starting_structure": "a calculated one from the Alexandria database"}, "ground_state": {"method": "r²SCAN", "program": "our DFT code", "energy_above_hull_meV_per_atom": 30, "magnetic_order": "none"}, "notes_on_the_results": {"notes": ["Within 1.5 eV of the Fermi level the density of states, per eV and atom and averaged over about 0.1 eV, is highest (0.59) at −0.70 eV. Within 1.5 eV of the Fermi level it is lowest (0.27) at the upper end of that range."]}, "run_times": {"this_property": ["Our DFT code, r²SCAN single point with density of states, 2 runs (10 atoms, 256 k-points, 1,372-point k-mesh for the density of states): 42 to 44 s each on 16 vCPUs (AMD EPYC).", "Of these, the runs added for the analysis of the shells (methods run: r²SCAN) used 11 vCPU-minutes.", "Of these, the runs added for the analysis of the Fermi level (methods run: r²SCAN) used 12 vCPU-minutes.", "A calculation may also rest on runs that weren't added for it."]}}